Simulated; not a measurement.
{"material": "amorphous Si₈₃Mg₁₇ oxynitride with 67% N", "nominal_atomic_percent": {"Mg": 7.17, "N": 38.74, "O": 19.08, "Si": 35.01}, "how_its_cells_were_made": "The learned potential PET-MAD-S 1.6 cooled 6 melts of about 98 atoms (starting temperature 3600 to 4300 K) at 79 to 96 K/ps, with its pressure corrected to DFT's, to 45% of their starting temperature, and then to 300 K in a few ps. VASP, in r²SCAN+rVV10 without spin, then relaxed each glass's atoms and volume at 0 K. Springs kept the hot anions from pairing. So fast a quench leaves more disorder than a real glass has, and the composition may really crystallise or unmix.", "cell": "Number 3 of 6. One cell's values scatter about the glass's.", "atoms_in_the_cell": {"Mg": 7, "N": 38, "O": 18, "Si": 34}, "structure": {"method": "A learned potential's quench, last relaxed in r²SCAN+rVV10 by our DFT code.", "cubic_cell_side_angstrom": 10.446, "positions_angstrom": {"Mg": [[2.84, 7.07, 9.08], [3.21, 2.5, 9.41], [5.75, 1.09, 7.0], [2.34, 2.36, 2.13], [6.26, 6.29, 3.89], [0.36, 7.99, 0.5], [4.4, 0.81, 4.02]], "N": [[6.24, 7.38, 2.25], [1.85, 0.52, 7.58], [7.4, 9.59, 5.99], [9.63, 0.12, 6.61], [6.09, 4.82, 0.61], [9.93, 9.25, 4.33], [8.63, 0.94, 0.29], [7.47, 6.7, 7.47], [2.28, 8.6, 5.82], [0.29, 2.16, 1.89], [8.42, 6.33, 4.67], [8.46, 4.93, 9.59], [3.01, 6.01, 5.06], [5.07, 4.58, 3.85], [9.85, 4.65, 3.35], [0.13, 9.71, 1.54], [5.76, 2.02, 5.04], [5.86, 10.16, 1.12], [3.36, 0.56, 9.91], [9.78, 6.91, 9.38], [7.51, 3.67, 4.46], [9.36, 4.76, 6.38], [9.62, 2.28, 8.22], [4.58, 9.99, 6.34], [7.93, 9.7, 2.45], [0.28, 4.73, 0.8], [0.8, 4.63, 8.49], [4.4, 6.52, 0.41], [2.36, 5.22, 2.77], [0.71, 2.64, 6.26], [10.13, 7.61, 6.69], [5.45, 7.41, 5.48], [3.09, 3.86, 0.64], [1.93, 6.73, 0.57], [1.36, 8.71, 9.03], [0.66, 7.02, 4.16], [4.21, 6.92, 7.59], [5.7, 4.65, 6.59]], "O": [[3.1, 7.73, 2.91], [8.95, 9.08, 8.61], [3.21, 3.51, 6.62], [4.22, 4.57, 8.93], [3.66, 0.91, 2.19], [7.0, 7.24, 10.08], [2.69, 3.17, 4.18], [7.4, 0.68, 8.21], [3.56, 8.96, 0.83], [2.7, 1.0, 5.24], [8.39, 3.58, 1.42], [4.82, 2.33, 8.08], [0.74, 0.81, 9.93], [9.43, 7.42, 2.21], [5.62, 9.56, 3.86], [8.49, 1.2, 4.4], [6.87, 1.75, 2.46], [7.1, 2.71, 9.66]], "Si": [[7.18, 2.06, 4.02], [8.28, 9.96, 7.45], [2.28, 2.58, 5.66], [3.27, 7.48, 1.29], [9.71, 6.38, 3.45], [8.08, 6.52, 9.12], [8.31, 1.71, 9.22], [6.06, 6.58, 0.8], [6.35, 9.03, 2.4], [7.49, 3.99, 0.14], [1.92, 5.1, 1.12], [4.56, 3.8, 7.53], [7.38, 0.55, 1.42], [3.43, 4.67, 4.01], [5.89, 3.77, 5.07], [5.77, 9.11, 5.49], [10.32, 0.81, 0.9], [10.35, 3.75, 7.41], [8.84, 10.27, 5.13], [10.34, 8.16, 8.34], [4.13, 0.03, 0.86], [8.85, 6.44, 6.38], [0.56, 8.25, 5.33], [2.19, 6.63, 3.69], [9.94, 3.66, 1.89], [0.26, 1.28, 7.23], [2.87, 10.17, 6.36], [10.2, 5.19, 9.67], [1.93, 10.35, 9.23], [4.43, 4.8, 0.12], [5.76, 6.43, 6.95], [8.86, 4.55, 4.75], [3.61, 7.28, 6.03], [9.51, 9.09, 2.63]]}}, "density": {"method": "The volume that VASP's r²SCAN+rVV10 gave after the learned potential's quench.", "known_error": "It was 4% from the measured density (root mean square) in 45 oxide glasses and dense films.", "g_per_cm3": 2.83}, "thermal_conductivity": {"method": "Calculated by the harmonic theory of Allen and Feldman, in r²SCAN+rVV10 without spin, by our plane-wave PAW DFT code. That relaxed the cell's atoms again at its volume, to 0.003 eV/Å, and found its force constants by perturbation theory, at 500 eV and Γ. They were interpolated to 4×4×4 wavevectors, with the long-ranged forces of the Born charges. A mode's diffusivity sums its couplings to the others by the heat flux, and we gave that sum's delta function a Gaussian's standard deviation of 1.7 meV, which is four spacings of the lower half of the modes. The modes have Bose–Einstein statistics, and the structure is frozen at every temperature. Anharmonicity, the long free paths of sound waves, any electrons' heat and a film's interfaces are left out.", "known_error": "It usually reads low, and it failed its check on films. For about 55 bulk oxide glasses at room temperature, it gave a median 0.8 of the measured value, and 0.65 to 1.1 for eight in ten. About a quarter of those were measured as diffusivities, which we multiplied by our own heat capacities. For 19 oxide and nitride films the median was 0.8 too, but that range was 0.5 to 1.6, and it predicted the changes between one laboratory's films no better than assuming none. In–Zn and In–Ga–Zn oxides read 0.45 to 0.75, and no oxide of Hf or Zr could be checked. Other temperatures are nearly unchecked, and the cold values can be much lower still, as Si₃N₄'s was at 100 K.", "at_300_k_w_per_m_k": 1.21, "along_x_y_and_z_at_300_k_w_per_m_k": [1.21, 1.26, 1.15], "by_temperature_w_per_m_k": {"100 K": 0.472, "150 K": 0.741, "200 K": 0.943, "250 K": 1.09, "300 K": 1.21, "400 K": 1.36, "500 K": 1.45, "600 K": 1.51}}, "dielectric_response": {"method": "Perturbation theory in r²SCAN+rVV10 by our DFT code, on a shifted 2×2×2 mesh, with the ions' part from the harmonic modes at Γ. One soft mode can dominate that part in a cell.", "known_error": "These weren't themselves checked against measurements. In 356 oxide cells both constants were a median 2% above those of a method in VASP, whose static constant erred by about 25% against measured oxides. That one was 1.6 to 1.8 times too high for five of nine films with much La or Zr, and only 0.4 to 0.6 of the four highest measured constants, those of Nb₂O₅, SrTa₂O₆, LaLuO₃ and a bismuth borate.", "electronic_dielectric_constant": 3.44, "static_dielectric_constant": 7.56, "mean_born_charges_e": {"Mg": 2.1, "N": -2.29, "O": -1.94, "Si": 3.15}}, "run_times": ["r²SCAN+rVV10 relaxation, perturbation theory with a field and Allen–Feldman sums in our DFT code (97 atoms): 358 s on 16 vCPUs (AMD EPYC)."]}